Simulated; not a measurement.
{"formula": "Ta2Mn5AlB2", "space_group": "P4/mbm", "property": "electric field gradients and quadrupole couplings", "method": {"name": "r²SCAN", "program": "dft", "known_error": "In our tests on 74 crystals, none a known magnet or with a U, 83 quadrupole couplings lay typically 10% from the measured ones, but small ones can be far off, and in four salts with nearly degenerate d orbitals Fe's Mössbauer splittings were mostly 1.6 to 3 times too large."}, "notes": ["The gradients are for atoms at rest. Vzz is the tensor's principal value of largest size. A coupling is the size of eQVzz/h, for the isotope's tabulated quadrupole moment Q (Stone, IAEA, INDC(NDS)-0833, 2021). A site's number counts its element's sites in the structure's order.", "Spin–orbit coupling is left out, which can move the gradients at and beside Ta. In our tests it moved some heavy elements' by next to nothing, and Bi's in Bi₂Se₃ by over half.", "The gradients are those of the magnetic state, whose order, uneven filling of the orbitals or slight distortion can give a site a gradient or an asymmetry that the structure's symmetry forbids. Where it makes a site's atoms differ, the largest is given. An NQR line leaves out the hyperfine field of that order, which would split it.", "The remaining notes are on the crystal's structure and ground state.", "r²SCAN can give a metal moments that are too large, or that the real one lacks, and can choose the wrong order."], "caution": "Some of these results are doubtful; see the notes after them.", "values": {"sites": {"Ta": {"Vzz_1e21_V_per_m2": 11.3, "asymmetry": 0.16, "isotope": "181Ta", "quadrupole_coupling_size_MHz": 869, "highest_NQR_line_MHz": 186}, "Mn1": {"Vzz_1e21_V_per_m2": 7.14, "asymmetry": 0.21, "isotope": "55Mn", "quadrupole_coupling_size_MHz": 57.0, "highest_NQR_line_MHz": 17.0}, "Mn2": {"Vzz_1e21_V_per_m2": 3.58, "asymmetry": 0.24, "isotope": "55Mn", "quadrupole_coupling_size_MHz": 28.5, "highest_NQR_line_MHz": 8.47}, "Al": {"Vzz_1e21_V_per_m2": 0.23, "asymmetry": 0.0, "Vzz_axis": "along c", "isotope": "27Al", "quadrupole_coupling_size_MHz": 0.831, "highest_NQR_line_MHz": 0.249}, "B": {"Vzz_1e21_V_per_m2": -0.53, "asymmetry": 0.01, "isotope": "11B", "quadrupole_coupling_size_MHz": 0.516, "highest_NQR_line_MHz": 0.258}}}, "structure": {"cell": {"a": 8.594, "c": 3.151}, "sites": [["Ta", "4g", 0.1751, 0.6751, 0], ["Mn", "2c", 0, 0.5, 0.5], ["Mn", "8j", 0.0679, 0.2212, 0.5], ["Al", "2a", 0, 0, 0], ["B", "4g", 0.3799, 0.8799, 0]], "relaxed_in": "r²SCAN", "starting_structure": "a calculated one from the Alexandria database"}, "ground_state": {"method": "r²SCAN", "program": "dft", "energy_above_hull_meV_per_atom": 84, "magnetic_order": "ferromagnetic", "kind_of_order_is_decided_in_this_method": false}, "notes_on_the_results": {"notes": ["At Al, a coarser mesh of k-points changes the gradient by 6%.", "By Löwdin's projections, Al's p orbital along the axis of Vzz holds 0.83 electrons, and the two across it 0.91 each on average. These counts move charge from anions to cations, so they compare only between sites with like neighbours, and to about 0.03 electron. In our tests an imbalance of under 0.2 electron followed the gradient poorly.", "At Ta, Mn1, Mn2 and B, a coarser mesh of k-points may change the gradient by up to a quarter, or by 0.04 × 10²¹ V/m² where it is small.", "The remaining notes are on the crystal's structure and ground state.", "The magnetic order is undecided, since the lowest states are too close to rank with confidence."]}, "run_times": {"this_property": ["r²SCAN single point with electric field gradients, 2 runs (20 atoms, spin-polarised): 60 s (352 k-points) and 88 s (792 k-points) on 16 vCPUs (Intel Xeon).", "r²SCAN single point (20 atoms, 352 k-points, spin-polarised): 35 s on 16 vCPUs (AMD EPYC).", "Together these used 49 vCPU-minutes."]}}